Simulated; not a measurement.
{"formula": "Sn7GeO16", "space_group": "Immm", "property": "band gap under pressure", "method": {"name": "r²SCAN, from cells of slightly less and more volume with the shape and atoms relaxed, at 0 K", "program": "dft", "known_error": "In our tests of r²SCAN on nine mostly stiff crystals without moments, the gap's dE/d ln V was on average 1.0 eV from the measured one and its dE/dP 7 meV per GPa, though a soft crystal's error per GPa can be many times that."}, "notes": ["The slopes leave out spin–orbit coupling, which can change them.", "The remaining notes are on the crystal's structure and ground state.", "The gap of an oxide of Zn, Cd, In or tetravalent Sn in r²SCAN is often half the real one."], "values": {"gap_slope_with_pressure_meV_per_GPa": 52.3, "gap_slope_with_log_volume_eV": -10.7, "least_direct_gap_slope_with_log_volume_eV": null, "hydrostatic_bulk_modulus_GPa": 206}, "structure": {"cell": {"a": 6.671, "b": 6.682, "c": 12.634}, "sites": [["Sn", "2a", 0, 0, 0], ["Sn", "4i", 0, 0, 0.2544], ["Sn", "4j", 0.5, 0, 0.1233], ["Sn", "4j", 0.5, 0, 0.3765], ["Ge", "2c", 0.5, 0.5, 0], ["O", "4e", 0.3035, 0, 0], ["O", "4f", 0.2051, 0.5, 0], ["O", "8l", 0, 0.1872, 0.3849], ["O", "8l", 0, 0.1944, 0.1268], ["O", "8m", 0.3064, 0, 0.2491]], "relaxed_in": "r²SCAN", "starting_structure": "an ordered model of a disordered alloy, made by putting other elements into a structure from the Materials Project or the Crystallography Open Database and relaxing it with the learned potential PET-OMat"}, "ground_state": {"method": "r²SCAN", "program": "dft", "energy_above_hull_meV_per_atom": 20, "band_gap_eV": 1.75, "band_gap_with_spin_orbit_eV": 1.75, "magnetic_order": "none"}, "notes_on_the_results": {"notes": ["With 2% less and more volume (steps of 0.02 in ln V), and the shape and atoms relaxed, the pressure changes by +4.33 and −3.89 GPa, which is a bulk modulus of 206 GPa. Each 1% of volume changes a by 0.41%, b by 0.42% and c by 0.17%.", "The r²SCAN gap changes by +220 meV when squeezed and by −210 meV when stretched, so dE/d ln V is −10.74 eV and dE/dP is 52.3 meV per GPa.", "The least direct gap is given no slope, since the cell folds the bands of a smaller one."]}, "run_times": {"this_property": ["r²SCAN relaxation in a fixed cell, 6 runs (24 atoms, 128 k-points): from 9 s (1 step) to 17 s (4 steps) on 16 vCPUs (AMD EPYC), summing to 81 s.", "r²SCAN single point with band energies, 3 runs (24 atoms, 32 k-points, bands at 37 k-points): 6 to 8 s each on 16 vCPUs (AMD EPYC), summing to 22 s.", "Together these used 27 vCPU-minutes."]}}